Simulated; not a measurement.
{"formula": "NiRh2B", "space_group": "Pnma", "property": "orbital make-up of the electronic states", "method": {"name": "r²SCAN, with Löwdin's projections of the states", "program": "our DFT code", "known_error": "In our tests on 61 crystals, our DFT code and VASP agreed within 0.05 eV on a centre and 1 point on a share nine times in ten, but another choice of orbitals often changes a share by 10 to 60% of itself, and typically moves a centre by 0.1 eV, or by 0.3 for an early metal's d and 0.7 for a metal's p."}, "notes": ["Our DFT code projects the states on free atoms' orbitals, made orthogonal by Löwdin's method, and our own script averages over energy, so counts and shares are approximate.", "A shell's centre is the mean energy of the middle 80% of its filled states, over all its element's atoms, and its marks are the means around their 10% and 90% points. Its count includes its share of the bonds, so a formally empty shell has one too.", "Energies are from the Fermi level, and states are counted down to −12 eV, or −17 for B 2p. A shell may have gaps between its marks, so its centre is a mean and needn't be a level. Weight in a distant band can pull a mark far out, and the centre too.", "Densities of states are of both spins, and are converged to about 5%, except beside narrow peaks and in dips. Those at the Fermi level are averaged over about 0.1 eV, so beside a steep edge they take in its tail.", "The rest of the states lies in shells that aren't named, such as most elements' outer s, or in no orbital, as between the atoms. Most metals' empty p shells aren't projected on, so their neighbours' counts and shares take in part of that weight.", "The remaining notes are on the crystal's structure and ground state.", "r²SCAN can give a metal moments that are too large, or that the real one lacks, and can choose the wrong order."], "structure": {"cell": {"a": 5.661, "b": 5.65, "c": 5.701}, "sites": [["Ni", "4c", 0.002, 0.25, -0.001], ["Rh", "8d", 0.1657, 0.002, 0.6726], ["B", "4c", 0.1184, 0.25, 0.3777]], "relaxed_in": "r²SCAN", "starting_structure": "a calculated one from the Alexandria database"}, "values": {"filled_shells": {"Ni 3d": {"electrons_per_atom": 8.7, "centre_eV": -2.25, "lower_mark_eV": -4.5, "upper_mark_eV": -0.6}, "Rh 4d": {"electrons_per_atom": 8.2, "centre_eV": -3.13, "lower_mark_eV": -5.8, "upper_mark_eV": -0.8}, "B 2p": {"electrons_per_atom": 2.4, "centre_eV": -4.79, "lower_mark_eV": -6.7, "upper_mark_eV": -2.0}}, "states_at_the_fermi_level_per_eV_per_atom": 0.63, "mean_states_per_eV_per_atom_in_ranges_from_the_fermi_level": {"−1.5 to 0 eV": 1.21, "−0.3 to 0 eV": 0.74, "0 to 0.3 eV": 0.67, "0 to 1.5 eV": 0.49}, "shares_at_the_fermi_level_percent": {"Rh 4d": 50, "Ni 3d": 39, "B 2p": 4, "the rest": 6}, "states_at_the_fermi_level_per_eV_per_atom_of_its_element": {"Ni 3d": 0.99, "Rh 4d": 0.63, "B 2p": 0.1}}, "ground_state": {"method": "r²SCAN", "program": "our DFT code", "energy_above_hull_meV_per_atom": 21, "magnetic_order": "ferromagnetic"}, "notes_on_the_results": {"notes": ["Within 1.5 eV of the Fermi level the density of states, per eV and atom and averaged over about 0.1 eV, is highest (1.62) at −1.10 eV. Within 1.5 eV of the Fermi level it is lowest (0.24) at +0.95 eV."]}, "run_times": {"this_property": ["Our DFT code, r²SCAN single point with density of states (16 atoms, 294 k-points, 12×12×12 k-mesh for the density of states, spin-polarised): 1.7 min on 16 vCPUs (AMD EPYC)."]}}